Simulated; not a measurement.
{"formula": "Ce2Ge3O9", "space_group": "P-1", "property": "relaxed structure and formation energy", "method": {"name": "r²SCAN+U (U = 1 eV on Ce)", "program": "dft", "known_error": "On oxides and halides of Ce and uranium in our tests, it missed measured formation enthalpies by 0.04 eV per atom on average."}, "notes": ["The hull is built from a list of measured and predicted phases of these elements, in the same method. Most of those were relaxed by a learned potential and then loosely by DFT, which in a few left the potential's cell as it was.", "The energies of the metals with a U, and of O₂, F₂ and Cl₂, each have a shift that is fitted to measured formation enthalpies.", "A label such as Ce1 counts that element's sites, in the structure's order.", "The formation energy is relative to Ce's fitted energy, diamond Ge and O₂'s fitted energy.", "Our list of phases has no other structure of this formula, so none was compared.", "The electrons with a U may settle in several states, and this is the lowest that a search found in this cell. The moment on Ce is the spin alone, without the orbital moment, which opposes the spin and is usually larger.", "In our tests on UO₂, CeO₂ and CeF₃, the gap in r²SCAN+U was about 1 to 3 eV too narrow (against the measured gaps in Chen and Kaltsoyannis, J. Phys. Chem. C 126, 11426, 2022; Lukens et al., Chemical Science, 2023; and Itoh et al., Journal of Luminescence, 2009).", "r²SCAN+U can choose the wrong magnetic order, or give one to a crystal that really has none."], "caution": "Some of these results are doubtful; see the notes after them.", "values": {"formation_energy_eV_per_atom": -2.681, "energy_above_hull_meV_per_atom": 0, "band_gap_eV": 1.27, "gap_is_direct": true, "least_direct_gap_eV": 1.27, "density_g_per_cm3": 6.16, "volume_Å3_per_atom": 12.36, "magnetic_order": "ferromagnetic", "kind_of_order_is_decided_in_this_method": false, "net_moment_μB_per_formula_unit": 2.0, "dimensions_of_bonding": 3, "is_polar": false, "nearest_neighbours_Å": {"Ge–O": 1.72, "Ce–O": 2.29}, "neighbours": {"Ce1 and Ce2": "9 O at 2.29 to 2.90 Å [more O from 3.52 Å]", "Ge1": "6 O at 1.86 to 2.01 Å [GeO₆ octahedron, angles 80 to 104°]", "Ge2": "4 O (2 at 1.72 and 2 at 1.77 Å) [GeO₄ tetrahedron, angles 97 to 122°]", "Ge3": "5 O at 1.79 to 1.93 Å [GeO₅ square pyramid]", "O1 and O5": "2 Ge at 1.86 to 1.93 Å (93 to 103° apart) and 2 Ce at 2.51 to 2.90 Å", "O2 and O8": "1 Ge at 1.79 to 1.81 Å and 3 Ce at 2.35 to 2.79 Å", "O3 and O6": "2 Ge at 1.77 to 1.87 Å (121 to 122° apart) and 2 Ce at 2.64 to 2.84 Å", "O4": "1 Ge at 1.72 Å and 2 Ce at 2.29 and 2.59 Å", "O7": "1 Ge at 1.72 Å and 2 Ce at 2.35 and 2.57 Å", "O9": "3 Ge (1 at 1.85, 1 at 1.92 and 1 at 2.01 Å)"}, "shortest_distances_of_other_pairs_Å": {"Ge–Ge": 2.71, "Ce–Ge": 3.39, "Ce–Ce": 3.82}, "lowest_mixture_of_other_formulas": [{"formula": "Ce2Ge2O7", "space_group": "P1", "share_of_atoms": 0.786, "formation_energy_eV_per_atom": -2.888, "structure_is_by_analogy": true}, {"formula": "GeO2", "space_group": "P4_2/mnm", "share_of_atoms": 0.214, "formation_energy_eV_per_atom": -1.917, "structure_is_from": "the Materials Project"}], "energy_above_that_mixture_meV_per_atom": 0}, "structure": {"cell": {"a": 5.719, "b": 7.712, "c": 8.765, "alpha": 107.81, "beta": 108.37, "gamma": 91.3}, "sites": [["Ce", "2i", 0.1336, 0.1984, 0.2173], ["Ce", "2i", 0.1869, 0.8156, 0.4147], ["Ge", "2i", 0.2384, 0.5141, 0.0028], ["Ge", "2i", 0.3366, 0.4878, 0.66], ["Ge", "2i", 0.4284, 0.0746, 0.8539], ["O", "2i", 0.0092, 0.6752, 0.0458], ["O", "2i", 0.1232, 0.0127, 0.6966], ["O", "2i", 0.1325, 0.5197, 0.7795], ["O", "2i", 0.1722, 0.291, 0.4999], ["O", "2i", 0.2906, 0.9923, 0.9982], ["O", "2i", 0.3533, 0.5371, 0.2338], ["O", "2i", 0.4031, 0.683, 0.6183], ["O", "2i", 0.4179, 0.9688, 0.3035], ["O", "2i", 0.4672, 0.3273, 0.954]], "relaxed_in": "r²SCAN+U (U = 1 eV on Ce)", "before_relaxation": {"source": "a calculated one from the Materials Project", "space_group": "P-1", "cell": {"a": 5.772, "b": 7.768, "c": 8.795, "alpha": 107.34, "beta": 108.49, "gamma": 91.49}, "sites": [["Ce", "2i", 0.1324, 0.1969, 0.2183], ["Ce", "2i", 0.1902, 0.8184, 0.4176], ["Ge", "2i", 0.2374, 0.5132, 0.0023], ["Ge", "2i", 0.3355, 0.4861, 0.6579], ["Ge", "2i", 0.4278, 0.0743, 0.8524], ["O", "2i", 0.0101, 0.6769, 0.0442], ["O", "2i", 0.1191, 0.0122, 0.6937], ["O", "2i", 0.1265, 0.5165, 0.7745], ["O", "2i", 0.1742, 0.2872, 0.4987], ["O", "2i", 0.2877, 0.9933, 0.999], ["O", "2i", 0.3517, 0.5379, 0.238], ["O", "2i", 0.3977, 0.684, 0.6164], ["O", "2i", 0.4188, 0.9712, 0.308], ["O", "2i", 0.4684, 0.3272, 0.9544]]}}, "notes_on_the_results": {"notes": ["DFT reaches this structure both by itself and after a learned potential has taken the relaxation's first steps. No distortion of lower symmetry was looked for, except any that an order of spins or orbitals brings, so the crystal may be unstable against one.", "The lowest orders that were compared lie within 1 meV per magnetic atom of each other, so in this method the crystal would order only below about 10 K, if at all, unless other pairs of spins couple more strongly.", "Through its 9 O, Ce1 shares edges with 5 Ce and 5 Ge, and corners with 1 Ce and 4 Ge. Through its 9 O, Ce2 shares edges with 6 Ce and 4 Ge, and corners with 1 Ce and 4 Ge. Through its 6 O, Ge1 shares edges with 4 Ce and 2 Ge, and corners with 4 Ge (Ge–O–Ge 121 to 135°). Through its 4 O, Ge2 shares edges with 2 Ce, and corners with 4 Ce and 2 Ge (Ge–O–Ge 121 to 122°). Through its 5 O, Ge3 shares edges with 3 Ce and 1 Ge, and corners with 4 Ce and 2 Ge (Ge–O–Ge 123 to 135°).", "The magnetic order is undecided, since the lowest states are too close to rank with confidence.", "Occupations of the f shells' natural orbitals, out of 1 for each spin, with U = 1 eV on Ce: Ce1, majority 1.00, 0.03, 0.02 × 2, 0.01 × 3 and minority 0.03, 0.02, 0.01 × 4, 0.00; Ce2, majority 1.00, 0.03 × 2, 0.02, 0.01 × 3 and minority 0.03, 0.02 × 2, 0.01 × 3, 0.00.", "The band gap is direct, at Γ. Both edges of the gap belong to the majority spin. The valence bands are as high at the zone-boundary point k = (0, 0.5, −0.5), to within 0.01 eV. Here k is in the reciprocal axes of the conventional cell."]}, "run_times": {"relaxation_and_ground_state": ["The learned potential PET-MAD, first guess at the structure, which DFT may not use (28 atoms): 19 s on 4 vCPUs (AMD EPYC).", "r²SCAN+U single point, 50 runs: from 26 s (28 atoms, 16 k-points, spin-polarised, light settings) to 7.5 min (28 atoms, 120 k-points, spin-polarised) on 16 vCPUs (AMD EPYC), summing to 80 min.", "r²SCAN+U search for the lowest filling of the orbitals, 3 runs (28 atoms, 12 k-points, spin-polarised, light settings): 1.7 to 9.2 min each on 4 vCPUs (AMD EPYC), summing to 20 min.", "r²SCAN+U relaxation, 2 runs (28 atoms, 36 k-points, spin-polarised): 4.2 min (7 steps) and 11 min (10 steps) on 16 vCPUs (AMD EPYC).", "r²SCAN+U single point, with its SCF unconverged (28 atoms, 36 k-points, light settings): 4.4 min on 16 vCPUs (AMD EPYC).", "r²SCAN+U single point with band energies, 2 runs (28 atoms, 120 k-points, spin-polarised): 2.6 min (bands at 37 k-points) and 4.0 min (bands at 145 k-points) on 16 vCPUs (AMD EPYC).", "Together these used 30 vCPU-hours."]}}